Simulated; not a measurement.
{"formula": "Ru2Zn3Sn2", "space_group": "Pnma", "property": "core-level shift in X-ray photoemission", "of": {"line": "Ru 3d", "reference": "ruthenium, in space group 194"}, "method": {"name": "r²SCAN without spin–orbit coupling, with a core electron lifted to the Fermi level on one atom in a supercell of 56 atoms, and the valence electrons relaxed (ΔSCF). Our own script subtracts the reference crystal's result", "program": "VASP 6.6.1", "known_error": "In our tests on 43 lines of metals it missed the measured shifts by 0.3 eV on average, and Pd's and Pt's in intermetallics were about 0.6 too high."}, "notes": ["The sites of Ru are numbered as the structure lists them, and a value without a site is the mean over its atoms.", "A positive shift is a higher binding energy than the reference's. The initial-state part is from the level's depth in the ground state, and the screening part is positive where the hole is screened less well than in the reference. Satellites, vibrations and surfaces are left out.", "The level's depth is from the crystal's own cell, and the screening part from two runs of the supercell with the same settings, with the hole and without. There the hole's atom is a species of its own, and the others may have softer PAW files.", "The reference was calculated at its measured structure."], "values": {"binding_energy_from_the_fermi_level_eV": 279.01, "binding_energy_shift_eV": -0.99, "initial_state_part_eV": -1.12, "screening_part_eV": 0.13, "binding_energy_from_the_fermi_level_by_site_eV": {"Ru1": 278.97, "Ru2": 279.06}, "binding_energy_shift_by_site_eV": {"Ru1": -1.03, "Ru2": -0.94}, "initial_state_part_by_site_eV": {"Ru1": -1.18, "Ru2": -1.07}, "screening_part_by_site_eV": {"Ru1": 0.14, "Ru2": 0.13}, "counted_from": "the Fermi level", "reference_counted_from": "the Fermi level"}, "structure": {"cell": {"a": 8.217, "b": 4.14, "c": 13.746}, "sites": [["Ru", "4c", 0.0416, 0.25, 0.1446], ["Ru", "4c", 0.1497, 0.25, 0.3693], ["Zn", "4c", 0.1576, 0.25, 0.8681], ["Zn", "4c", 0.4118, 0.25, 0.7576], ["Zn", "4c", 0.4634, 0.25, 0.9604], ["Sn", "4c", 0.3451, 0.25, 0.1963], ["Sn", "4c", 0.3539, 0.25, 0.5226]], "relaxed_in": "r²SCAN", "starting_structure": "a measured one from the Crystallography Open Database"}, "ground_state": {"method": "r²SCAN", "program": "our DFT code", "energy_above_hull_meV_per_atom": 0, "magnetic_order": "none"}, "run_times": {"this_property": ["VASP, r²SCAN ground state with its core levels, 2 runs: 35 s (2 atoms, 9,216 k-points) and 26 min (28 atoms, 180 k-points) on 16 vCPUs.", "VASP, r²SCAN ΔSCF core-level binding energy from a ground state and a core-hole run, 3 runs: from 7.2 min (36 atoms, 4×4×4 k-mesh) to 41 min (56 atoms, 32 k-points) on 16 vCPUs, summing to 70 min.", "Together these used 26 vCPU-hours.", "Its runs, timed or not, include those on its reference."]}}